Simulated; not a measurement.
{"formula": "KGaH4", "space_group": "Pnma", "property": "point defect", "of": {"defect": "Zn on Ga's site"}, "method": {"name": "HSE06 supercell at one k-point, with the atoms held where r²SCAN left them after a search in PBEsol, and corrected for its size", "program": "VASP 6.6.1, with our DFT code for the band gap and the permittivities, and pydefect 0.10.1 for the correction"}, "notes": ["Charges from +1 to −1 were calculated, in a supercell of 96 atoms whose images lie 11.5 Å apart. There, at one mean-value k-point, away from Γ, VASP relaxed nine defect structures with PBEsol, and then, with r²SCAN, the best at each charge that the defect held. A relaxation stops, often at its first step in the second functional, once it is predicted to gain under 4 meV more in the first or 8 meV in the second, and that gain is counted. One that runs out of steps may have up to 50 meV left. The size correction (after Kumagai and Oba) uses a static permittivity of 6.0 to 8.2 by axis.", "No charge more negative than −1 was calculated, so any level at which this Zn takes electrons into its own s shell is missing. This Zn has no valence electron left to give once the defect's charge is −1, so at +1 the further holes are on the host's atoms. Only the nearest neighbours are listed, so longer bonds may be left out.", "The remaining notes are on the crystal's structure and ground state.", "The gap in r²SCAN is typically 20 to 30% too narrow, by our tests."], "caution": "Some of these results are doubtful; see the notes after them.", "values": {"host_band_gap_eV": 6.24, "stable_charges": [1, -1], "further_charges_may_be_stable": true, "transition_levels": [{"charges": "+1/-1", "above_valence_band_eV": 3.49, "below_conduction_band_eV": 2.75}]}, "structure": {"cell": {"a": 8.944, "b": 5.511, "c": 7.213}, "sites": [["K", "4c", 0.1793, 0.25, 0.1651], ["Ga", "4c", 0.0668, 0.25, 0.6905], ["H", "4c", 0.1998, 0.25, 0.546], ["H", "4c", 0.4078, 0.25, 0.904], ["H", "8d", 0.0835, 0.0175, 0.8198]], "relaxed_in": "r²SCAN", "starting_structure": "a measured one, of the deuterated compound, from the Crystallography Open Database"}, "ground_state": {"method": "r²SCAN", "program": "our DFT code", "energy_above_hull_meV_per_atom": 0, "magnetic_order": "none"}, "notes_on_the_results": {"notes": ["VASP then ran HSE06 on three of the defect's structures and on the perfect cell, with the atoms held. Those are the states that were stable in r²SCAN or might become so, and the hybrid hasn't tested any other charge. The valence-band top is the perfect cell's highest level, moved by r²SCAN's step from its k-point to the true top, and the gap of 6.2 eV is HSE06's by our DFT code.", "As the Fermi level rises through the gap, the defect's charge goes from +1 to −1. (+1/−1) lies 3.49 eV above the valence-band top and 2.75 eV below the conduction-band bottom. It takes more than one electron at once (negative U), and there the charge 0 lies 1.12 eV higher.", "Counting from the valence-band top, the study from r²SCAN's energies, in the same gap, has (+1/−1) at 3.36 eV.", "At a charge of −1, it has 4 H at 1.64 Å, where Ga had 4 H at 1.59 Å. At a charge of +1, it has 3 H at 1.54 to 1.79 Å, where Ga had 4 H at 1.59 Å (of which 2 H are now 2.23 to 2.26 Å away), and lies 0.9 Å off the site, and one H atom has moved 2.4 Å off its site, and two H have formed a bond of 0.78 Å.", "HSE06 often makes so wide a gap too narrow, by a few tenths of an eV or, in the widest, by over 2 eV, so levels may lie further from one edge or both than is given, and one just inside the true gap may be missed.", "The remaining notes are on the crystal's structure and ground state.", "An estimate puts this formula's other structure higher. It rests on a stored DFT result in ABINIT's r²SCAN, shifted by a fit to the scale of our DFT code's r²SCAN. Only the shift depends on a structure that a learned potential relaxed."], "on_the_method": {"known_error": "Only two deep acceptors' levels were checked, which were 0.06 and 0.13 eV deeper than measured."}}, "run_times": {"this_property": ["Our DFT code, r²SCAN single point (24 atoms, 36 k-points): 10 s on 4 vCPUs (AMD EPYC).", "Our DFT code, HSE06 single point with band energies (24 atoms, 16 k-points, bands at 5 k-points): 77 s on 16 vCPUs (AMD EPYC).", "Our DFT code, r²SCAN single point with band energies (24 atoms, 64 k-points, bands at 4 k-points): 13 s on 4 vCPUs (AMD EPYC).", "Our DFT code, r²SCAN DFPT Γ-point phonons, permittivity and Born charges with their ground state (24 atoms, 36 k-points, further k-points of its own for the field's response): 31 s on 16 vCPUs (AMD EPYC).", "pydefect, finite-size charge corrections, 10 runs: 2 to 3 s each on 4 vCPUs, summing to 23 s.", "Its runs, timed or not, include those on the perfect crystal, and the semilocal search for the defect's structures."]}}